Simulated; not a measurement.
{"formula": "Y2Pt9Cu", "space_group": "P4/mmm", "property": "optical response and colour of a metal", "method": {"name": "r²SCAN", "program": "dft", "known_error": "In our tests on 21 metals, its reflectance near 633 nm missed the measured one by 4 percentage points in the median, but by 19 to 28 in copper, TiN and AuAl₂, and in an earlier test by 38 in VN."}, "notes": ["The spectrum is that of independent particles, without local fields or spin–orbit coupling. The free electrons' damping isn't calculated, but taken as 0.1 eV. The transitions between bands are smeared by 0.1 eV, and their lifetimes, which would smooth peaks and dips, are left out.", "A reflectance is a flat surface's at normal incidence, and the colour is that of its mirror reflection in daylight. They and ε are means over polarisations. The film is free-standing and has that mean ε, and the sunlight is AM1.5G. The sphere is far smaller than the wavelength, and a value for a range is a mean over photon energy. The dip is the lowest clear local minimum from 390 to 750 nm, and its place is only rough.", "The lowest plasmon is taken as the first energy at which ε₁ rises through zero with an ε₂ under 2, or under 5 if that zero is sharp. The strongest peak of energy loss can lie far higher. Over 8 eV ε₁ often grazes zero, so the plasmon can be many eV wide, and another zero could have counted. Its energy hasn't been tested against measurement."], "structure": {"cell": {"a": 4.04, "c": 11.983}, "sites": [["Y", "2g", 0, 0, 0.3259], ["Pt", "1c", 0.5, 0.5, 0], ["Pt", "2e", 0, 0.5, 0.5], ["Pt", "2h", 0.5, 0.5, 0.3268], ["Pt", "4i", 0, 0.5, 0.1519], ["Cu", "1a", 0, 0, 0]], "relaxed_in": "r²SCAN", "starting_structure": "a calculated one from the Alexandria database"}, "values": {"unscreened_plasma_energy_of_free_electrons_eV": 4.21, "least_unscreened_plasma_energy_over_polarisations_eV": 3.02, "polarisation_of_plasmon_and_onset": "across c", "lowest_plasmon_eV": 21.51, "interband_onset_eV": null, "reflectance_percent": {"450 nm": 62, "550 nm": 60, "633 nm": 52, "650 nm": 50}, "permittivity_at_633_nm": {"ε1": 8.7, "ε2": 23}, "dip_in_reflectance": {"wavelength_nm": 670, "reflectance_percent": 49}, "interband_ε2": {"0.5 eV": 89, "0.75 eV": 59, "1 eV": 40, "1.25 eV": 26, "1.5 eV": 23, "2 eV": 25, "3 eV": 15, "5 eV": 9.3}, "colour_CIELAB": {"L*": 81, "a*": -5, "b*": -2, "C*": 6}, "sunlight_absorbed_by_an_opaque_piece_percent": 38, "daylight_through_a_10_nm_film_percent": 14, "width_of_hyperbolic_range_eV": 0.0, "absorption_of_a_small_sphere_in_water_um2_per_um3": {"400 to 700 nm": 12, "700 to 1350 nm": 5.5}, "mean_interband_ε2_from_800_to_2500_nm": 43}, "ground_state": {"method": "r²SCAN", "program": "dft", "energy_above_hull_meV_per_atom": 32, "magnetic_order": "none"}, "notes_on_the_results": {"notes": ["The free electrons' plasma energy is 4.21 eV (4.7 across c and 3.0 along c). The plasmon is given for light polarised across c, where the crystal conducts best. That polarisation's ε₁ first rises through zero at 1.69 eV, but with an ε₂ of 18 that is too damped to count as a plasmon. The lowest zero that is sharp, or has little loss, is the plasmon at 21.51 eV.", "Up to 8 eV, the mean ε₂ of the transitions between bands has a local peak of 32 at 2.3 eV. For light polarised across c, the ε₂ of the transitions between bands is already over 1 at 0.3 eV, the lowest energy that is looked at, so no onset is given. A clear window, in which it stays under 1 just above the plasmon, is looked for only where the plasmon lies under 5 eV.", "At 633 nm, depending on the polarisation, it reflects 50% across c and 54% along c, a contrast of 4 points.", "Between 0.5 and 5 eV, a small sphere of it in water absorbs with its most prominent peak at 1.75 eV, where its cross-section for each volume is 9.1 μm² per μm³ and ε is 2.2 + 18i for the polarisation that absorbs most. By 5 eV that cross-section has risen further, to 54. The sphere's plasmon needs ε₁ near −3.5 and a small ε₂.", "From 2.22 eV to 2.32 eV, ε₁ is negative for one polarisation and positive for another. But to count as hyperbolic it has to be larger in size than ε₂ in both, and no such range is 0.05 eV wide. Within that stretch it comes nearest at 2.27 eV, where ε is 3.6 + 32i across c and −3.6 + 33i along c."]}, "run_times": {"this_property": ["r²SCAN single point with independent-particle optics (12 atoms, 324 k-points, 162-point k-mesh for the optics, 217 bands, k·p interpolation between the k-points): 4.3 min on 4 vCPUs (Intel Xeon)."]}}